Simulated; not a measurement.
{"conductor": "Al (fcc)", "space_group": "Fm-3m (225)", "shape": "a free-standing (111) film", "atoms_in_the_bare_cut's_repeat": "Al", "nominal_thickness_nm_at_r²SCAN's_lattice": 0.23, "series": ["The (111) films of Al (fcc)"], "about": "The ballistic conductance counts the channels that are open along the current, with the atoms at rest. It's the most that this perfect periodic structure could pass, with ideal contacts, and isn't a resistivity: a real line conducts far less once it's longer than a mean free path, and roughness can scatter its surface's states most.", "method": "Plane-wave PAW DFT in VASP, in r²SCAN, PBEsol and RPBE, at 450 eV, with the datasets Al, about 15 Å of vacuum and no dipole correction. The structure is r²SCAN's, and in PBEsol and RPBE it's scaled evenly to that method's own bulk volume, without being relaxed again. The self-consistent run, which gives the work function, has a Gaussian smearing of 0.06 eV, and k-points that span 160 Å or more. In its fixed potential we took the bands and their slopes at 294 k-points in r²SCAN, on a mesh that is 2 times as fine near the Fermi level. Our own script then continued each level linearly across its cell of that mesh, found the chemical potential at 300 K, and averaged the number of open channels over the electrons' energies. The bulk's values are calculated likewise, along the same direction. The nominal thickness is that of a layer that holds the conductor's atoms at the bulk's mean volume for an atom. The excess energy is at 0 K, over as much of the bulk crystal as its atoms make. 1 fΩ m² is 10⁻¹⁵ Ω m², and one quantum is 77.5 µS.", "structure_found_by": "It's a flat cut through the crystal. It keeps r²SCAN's bulk lattice along its plane, in the shortest repeat. PBEsol relaxed all its atoms, both as cut and from a shaken start with no symmetry. The shaken one ended no lower, to within 3 meV, so r²SCAN then relaxed the other. Longer repeats and other packings weren't searched, so it needn't be the lowest form, and a real film might reconstruct or break up. r²SCAN's relaxation has 0.1 eV of smearing, and k-points that span 40 Å or more. With those it also tried a start with parallel moments. No moment of 0.1 μB stayed that lowers the cell by 3 meV, so the final runs start with no spin.", "tests": "Our sums gave free electrons' exact conductance within 1% in one, two and three dimensions, but they can miscount at a node or a small gap, usually upwards, unless the mesh there is very fine. Several metals' bulk conductances are within about 1% of those that a second code, our DFT code, gave by another method, and CoSi's and CuAl2's within 3%. A finer mesh moved most tested bulks' by at most about 1%. In seven films, of Cu, Ru, Mo, NiAl, MoP, CoSi and NbAs, a cutoff of 600 eV, 5 Å more vacuum, denser k-points or a finer mesh for the bands moved r²SCAN's conductance by at most 1.1%, its excess energy by 0.4% and its work function by 0.03 eV (0.7%). ", "lab_check": "The conductance hasn't been checked against measurements. The work functions missed our check, on 24 clean faces of ten elements, in films of 1.5 nm or more, against Derry, Kern and Worth's recommended values (as arXiv:1902.07811 quotes them). On average r²SCAN's were 0.28 eV (5.9%) off, PBEsol's 0.20 eV (4.2%) and RPBE's 0.41 eV (8.7%), mostly too low, where our mark was 5%. Their changes between faces were 38 to 43% off, against a mark of 35%, though about 89% had the right sign.", "results": {"r²SCAN": {"ballistic_conductance_along": {"[10-1]": {"in_quanta_of_2e2_over_h_per_nm_of_width": 6.46, "per_area_of_the_cross_section_per_fOhm_m2": 2.17, "the_bulk's_per_fOhm_m2": 1.37, "over_the_bulk's": 1.58, "quanta_with_the_chemical_potential_shifted_by_eV": {"-0.2": 6.19, "-0.1": 6.41, "+0.1": 6.44, "+0.2": 6.32}, "conductivity_over_the_bulk's_if_all_states_had_one_lifetime": 1.42}, "[1-21]": {"in_quanta_of_2e2_over_h_per_nm_of_width": 6.61, "per_area_of_the_cross_section_per_fOhm_m2": 2.22, "the_bulk's_per_fOhm_m2": 1.42, "over_the_bulk's": 1.56, "quanta_with_the_chemical_potential_shifted_by_eV": {"-0.2": 6.32, "-0.1": 6.56, "+0.1": 6.61, "+0.2": 6.5}, "conductivity_over_the_bulk's_if_all_states_had_one_lifetime": 1.42}}, "density_of_states_at_the_chemical_potential_per_eV_and_atom_of_the_conductor": 0.582, "the_bulk's_density_of_states": 0.375, "work_function_eV": 4.44, "excess_energy_eV_per_atom": 0.856, "excess_energy_per_nominal_surface_J_m2": 1.0}, "PBEsol": {"lengths_scaled_by": 1.0072, "ballistic_conductance_along": {"[10-1]": {"in_quanta_of_2e2_over_h_per_nm_of_width": 6.44, "per_area_of_the_cross_section_per_fOhm_m2": 2.15, "the_bulk's_per_fOhm_m2": 1.46, "over_the_bulk's": 1.48, "quanta_with_the_chemical_potential_shifted_by_eV": {"-0.2": 6.12, "-0.1": 6.38, "+0.1": 6.42, "+0.2": 6.35}, "conductivity_over_the_bulk's_if_all_states_had_one_lifetime": 1.33}, "[1-21]": {"in_quanta_of_2e2_over_h_per_nm_of_width": 6.56, "per_area_of_the_cross_section_per_fOhm_m2": 2.19, "the_bulk's_per_fOhm_m2": 1.5, "over_the_bulk's": 1.46, "quanta_with_the_chemical_potential_shifted_by_eV": {"-0.2": 6.23, "-0.1": 6.49, "+0.1": 6.57, "+0.2": 6.52}, "conductivity_over_the_bulk's_if_all_states_had_one_lifetime": 1.33}}, "density_of_states_at_the_chemical_potential_per_eV_and_atom_of_the_conductor": 0.623, "the_bulk's_density_of_states": 0.405, "work_function_eV": 4.41, "excess_energy_eV_per_atom": 0.904, "excess_energy_per_nominal_surface_J_m2": 1.04}, "RPBE": {"lengths_scaled_by": 1.0187, "ballistic_conductance_along": {"[10-1]": {"in_quanta_of_2e2_over_h_per_nm_of_width": 6.34, "per_area_of_the_cross_section_per_fOhm_m2": 2.09, "the_bulk's_per_fOhm_m2": 1.44, "over_the_bulk's": 1.45, "quanta_with_the_chemical_potential_shifted_by_eV": {"-0.2": 6.07, "-0.1": 6.3, "+0.1": 6.3, "+0.2": 6.13}, "conductivity_over_the_bulk's_if_all_states_had_one_lifetime": 1.31}, "[1-21]": {"in_quanta_of_2e2_over_h_per_nm_of_width": 6.45, "per_area_of_the_cross_section_per_fOhm_m2": 2.13, "the_bulk's_per_fOhm_m2": 1.48, "over_the_bulk's": 1.44, "quanta_with_the_chemical_potential_shifted_by_eV": {"-0.2": 6.17, "-0.1": 6.41, "+0.1": 6.45, "+0.2": 6.29}, "conductivity_over_the_bulk's_if_all_states_had_one_lifetime": 1.31}}, "density_of_states_at_the_chemical_potential_per_eV_and_atom_of_the_conductor": 0.632, "the_bulk's_density_of_states": 0.411, "work_function_eV": 4.26, "excess_energy_eV_per_atom": 0.736, "excess_energy_per_nominal_surface_J_m2": 0.83}}, "agreement_on_the_conductance_per_area": {"[10-1]": {"range_across_methods_as_percent_of_their_mean": 4, "it_is": "above the bulk's in every method"}, "[1-21]": {"range_across_methods_as_percent_of_their_mean": 4, "it_is": "above the bulk's in every method"}}, "inside_the_film": {"about": "In r²SCAN. The shares of the conductance along [10-1] weigh each state by its projections on the atoms' spheres, which favour d orbitals.", "layers": 1, "percent_of_the_conductance_by_layer_from_the_top": [["Al", 100.0]]}, "structure_in_r²SCAN": {"repeat_A": [[2.8202, 0.0, 0.0], [1.4101, 2.4424, 0.0]], "currents'_directions": {"[10-1]": [1.0, 0.0, 0.0], "[1-21]": [0.0, -1.0, 0.0]}, "atoms_A": [["Al", 0.0, 0.0, 7.5]]}, "run_times": ["r²SCAN relaxation of a bulk crystal, in VASP, 2 runs (1 atoms): 12 to 28 s each on 16 vCPUs (AMD EPYC).", "r²SCAN bands of a bulk crystal, in VASP (1 atoms): 173 s on 16 vCPUs (AMD EPYC).", "PBEsol relaxation of a bulk crystal, in VASP, 2 runs (1 atoms): 6 to 7 s each on 16 vCPUs (AMD EPYC).", "PBEsol bands of a bulk crystal, in VASP (1 atoms): 65 s on 16 vCPUs (AMD EPYC).", "RPBE relaxation of a bulk crystal, in VASP, 2 runs (1 atoms): 6 to 8 s each on 16 vCPUs (AMD EPYC).", "RPBE bands of a bulk crystal, in VASP (1 atoms): 56 s on 16 vCPUs (AMD EPYC).", "PBEsol relaxation of a film, in VASP, 2 runs (1 atoms): 5 to 8 s each on 16 vCPUs (AMD EPYC, Intel Xeon).", "r²SCAN relaxation of a film, in VASP (1 atoms): 15 s on 16 vCPUs (Intel Xeon).", "r²SCAN single point of a film, in VASP (1 atoms): 47 s on 16 vCPUs (AMD EPYC).", "r²SCAN bands of a film, in VASP (1 atoms): 169 s on 16 vCPUs (AMD EPYC).", "r²SCAN single point of a bulk crystal, in VASP (1 atoms): 964 s on 16 vCPUs (AMD EPYC).", "PBEsol bands of a film, in VASP (1 atoms): 81 s on 16 vCPUs (AMD EPYC).", "PBEsol single point of a bulk crystal, in VASP (1 atoms): 185 s on 16 vCPUs (AMD EPYC).", "RPBE bands of a film, in VASP (1 atoms): 79 s on 16 vCPUs (AMD EPYC).", "RPBE single point of a bulk crystal, in VASP (1 atoms): 319 s on 16 vCPUs (Intel Xeon)."]}